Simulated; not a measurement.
{"formula": "La2AgCuO2S2", "space_group": "P-4m2", "property": "band gap under pressure", "method": {"name": "r²SCAN, from cells of slightly less and more volume with the shape and atoms relaxed, at 0 K", "program": "dft", "known_error": "In our tests of r²SCAN on nine mostly stiff crystals without moments, the gap's dE/d ln V was on average 1.0 eV from the measured one and its dE/dP 7 meV per GPa, though a soft crystal's error per GPa can be many times that."}, "notes": ["The remaining notes are on the crystal's structure and ground state.", "r²SCAN binds monovalent Cu in oxides too weakly against divalent Cu and the metal, by about 0.1 eV for each Cu atom in our test against measurement. So it makes Cu₂O unstable against CuO and Cu, though the real one is stable.", "r²SCAN puts Cu's and Ag's filled d levels too high, so such a compound's gap is typically 0.6 to 1.1 eV too narrow, and can close."], "caution": "Some of these results are doubtful; see the notes after them.", "values": {"gap_slope_with_pressure_meV_per_GPa": 43.7, "gap_slope_with_log_volume_eV": -3.6, "least_direct_gap_slope_with_log_volume_eV": -3.6, "hydrostatic_bulk_modulus_GPa": 82.3}, "structure": {"cell": {"a": 4.03, "c": 8.827}, "sites": [["Ag", "1a", 0, 0, 0], ["La", "2g", 0, 0.5, 0.3586], ["Cu", "1b", 0.5, 0.5, 0], ["O", "1c", 0.5, 0.5, 0.5], ["O", "1d", 0, 0, 0.5], ["S", "2g", 0, 0.5, 0.8224]], "relaxed_in": "r²SCAN", "starting_structure": "a calculated one from the Open Quantum Materials Database"}, "ground_state": {"method": "r²SCAN", "program": "dft", "energy_above_hull_meV_per_atom": 33, "band_gap_eV": 1.86, "magnetic_order": "none"}, "notes_on_the_results": {"notes": ["With 2% less and more volume (steps of 0.02 in ln V), and the shape and atoms relaxed, the pressure changes by +1.72 and −1.57 GPa, which is a bulk modulus of 82.3 GPa. Each 1% of volume changes a by 0.24% and c by 0.52%.", "The r²SCAN gap changes by +72 meV when squeezed and by −72 meV when stretched, so dE/d ln V is −3.60 eV and dE/dP is 43.7 meV per GPa.", "The gap stays direct, so the least direct gap has nearly the same slope.", "A small strain leads to a lower energy, so the structure may be unstable, and these results are for it with its symmetry kept."]}, "run_times": {"this_property": ["r²SCAN relaxation in a fixed cell, 5 runs (8 atoms, 294 k-points): from 16 s (1 step) to 30 s (3 steps) on 4 vCPUs (AMD EPYC), summing to 1.9 min.", "r²SCAN single point with band energies, 3 runs (8 atoms, 64 k-points, bands at 24 k-points): 10 s each on 4 vCPUs (AMD EPYC), summing to 30 s.", "Together these used 9.5 vCPU-minutes."]}}